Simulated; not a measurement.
{"formula": "CdSiP2", "space_group": "I-42d", "property": "the elastic constants, and the bulk, shear and Young's moduli", "method": {"name": "small strains, starting from the crystal as relaxed in revTPSS", "program": "VASP 6.6.1", "run_in": "revTPSS", "as_run": ["VASP strained the relaxed crystal, in revTPSS."], "in_general": "The cell is strained slightly along each independent direction, its atoms are relaxed, and the elastic constants are read from the stresses, in the ground state's own method and magnetic order. The moduli are Hill's means for a dense polycrystal at 0 K. They say how a perfect crystal gives at first, and nothing of when it yields or breaks. Our DFT code, VASP or ABINIT gives the forces and stresses, and our own scripts fit the constants to them. Outside our DFT code they also relax the atoms, and they correct VASP's stress for its cutoff."}, "notes": ["VASP strained the relaxed crystal, in revTPSS."], "values": {"bulk_modulus_in_GPa": 79, "shear_modulus_in_GPa": 37, "Young's_modulus_in_GPa": 95}, "structure": {"cell": {"a": 5.703, "c": 10.429}, "sites": [["Cd", "4a", 0, 0, 0], ["Si", "4b", 0, 0, 0.5], ["P", "8d", 0.2967, 0.25, 0.125]], "relaxed_in": "revTPSS", "starting_structure": "a calculated one from the Open Quantum Materials Database"}, "notes_on_the_results": {"notes": ["Elastic constants in GPa (atoms relaxed under strains of about 1%, x along a and y in the plane of a and b): C₁₁ = 118, C₁₂ = 57.1, C₁₃ = 65.0, C₃₃ = 98.5, C₄₄ = 50.7, C₆₆ = 47.3.", "A polycrystal, by Hill's mean: bulk modulus 78.6 GPa, shear modulus 36.8 GPa, Young's modulus 95.4 GPa, Poisson's ratio 0.30."]}, "run_times": {"this_calculation": ["The learned potential PET-OMat, finite-difference Hessian to precondition DFT's relaxation, 5 runs (8 atoms): 13 to 15 s each on 4 vCPUs (AMD EPYC), summing to 69 s.", "VASP, revTPSS relaxation in a fixed cell for the elastic constants, 4 runs (8 atoms, 5×5×5 k-mesh, 3 steps): 1.7 to 2.0 min each on 16 vCPUs (AMD EPYC), summing to 7.3 min.", "VASP, revTPSS relaxation in a fixed cell for the elastic constants (8 atoms, 5×5×5 k-mesh, 1 step): 51 s on 4 vCPUs (Intel Xeon).", "Together these used 2.1 vCPU-hours."]}}